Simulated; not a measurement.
{"formula": "K3TlPd3O8", "space_group": "C2/m", "property": "electric field gradients and quadrupole couplings", "method": {"name": "r²SCAN", "program": "dft", "known_error": "In our tests on 74 crystals, 83 quadrupole couplings of various elements lay typically 10% from the measured ones, and within 25% four times in five, though small ones can be far off."}, "notes": ["The gradients are for atoms at rest. Vzz is the tensor's principal value of largest size. A coupling is the size of eQVzz/h, for the isotope's tabulated quadrupole moment Q (Stone, IAEA, INDC(NDS)-0833, 2021). A site's number counts its element's sites in the structure's order.", "Spin–orbit coupling is left out, which can move the gradients at and beside Tl. In our tests it moved some heavy elements' by next to nothing, and Bi's in Bi₂Se₃ by over half.", "We haven't compared a gradient at Tl with measurement, so the known error doesn't cover it."], "caution": "Some of these results are doubtful; see the notes after them.", "structure": {"cell": {"a": 11.869, "b": 6.275, "c": 6.76, "beta": 117.49}, "sites": [["K", "2a", 0, 0, 0], ["K", "4e", 0.25, 0.25, 0], ["Tl", "2c", 0, 0, 0.5], ["Pd", "2d", 0, 0.5, 0.5], ["Pd", "4f", 0.25, 0.25, 0.5], ["O", "4i", 0.2319, 0, 0.2956], ["O", "4i", 0.233, 0, 0.6785], ["O", "8j", 0.0565, 0.2756, 0.3535]], "relaxed_in": "r²SCAN", "starting_structure": "a calculated one from the Alexandria database"}, "values": {"sites": {"K1": {"Vzz_1e21_V_per_m2": -7.33, "asymmetry": 0.62, "Vzz_axis": "at 21° to its shortest bond (to O)", "isotope": "39K", "quadrupole_coupling_size_MHz": 10.7, "highest_NQR_line_MHz": 5.67}, "K2": {"Vzz_1e21_V_per_m2": -4.99, "asymmetry": 0.74, "Vzz_axis": "along c", "isotope": "39K", "quadrupole_coupling_size_MHz": 7.28, "highest_NQR_line_MHz": 3.96}, "Tl": {"Vzz_1e21_V_per_m2": 43.7, "asymmetry": 0.26}, "Pd1": {"Vzz_1e21_V_per_m2": null}, "Pd2": {"Vzz_1e21_V_per_m2": null}, "O1": {"Vzz_1e21_V_per_m2": -15.2, "asymmetry": 0.38, "isotope": "17O", "quadrupole_coupling_size_MHz": 9.42, "highest_NQR_line_MHz": 2.75}, "O2": {"Vzz_1e21_V_per_m2": -10.4, "asymmetry": 0.41, "isotope": "17O", "quadrupole_coupling_size_MHz": 6.46, "highest_NQR_line_MHz": 1.88}, "O3": {"Vzz_1e21_V_per_m2": 7.75, "asymmetry": 0.83, "isotope": "17O", "quadrupole_coupling_size_MHz": 4.8, "highest_NQR_line_MHz": 1.3}}}, "ground_state": {"method": "r²SCAN", "program": "dft", "energy_above_hull_meV_per_atom": 63, "magnetic_order": "none"}, "notes_on_the_results": {"notes": ["In 10²¹ V/m², Vzz comes out as −12.1 (asymmetry 0.21) at Pd1 and +5.31 (asymmetry 0.95) at Pd2. That isn't given as a value, since it's what is left of large parts that cancel, on which our codes have disagreed.", "Where the asymmetry is near 1, Vzz's sign and axis say little.", "The remaining notes are on the crystal's structure and ground state.", "In our tests on compounds of Rh, Ir, Pd, Pt or Au with oxygen or a halogen, so narrow a gap in r²SCAN was typically 45 to 65% narrower than HSE06's, which may itself be too wide."]}, "run_times": {"this_property": ["r²SCAN single point with electric field gradients (15 atoms, 180 k-points): 11 s on 16 vCPUs (Intel Xeon)."]}}